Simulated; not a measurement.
{"formula": "LiTaO3", "space_group": "R-3", "property": "relaxed structure and formation energy", "method": {"name": "r²SCAN", "program": "dft", "known_error": "On oxides and halides in our tests, it missed measured formation enthalpies by 0.07 eV per atom and volumes by 1% on average. Its competing phases and elements may have used any of our builds. Put on one zero, their energies agreed within 0.13 meV per atom in nine of ten, but about one magnetic run in fifty ended in another state."}, "notes": ["A learned potential took the relaxation's first steps, and DFT finished it. No distortion of lower symmetry was looked for, except any that an order of spins or orbitals brings, so the crystal may be unstable against one.", "The values with spin–orbit coupling rest on a further run, with no atom moved. All the others leave it out.", "The hull is built from a list of measured and predicted phases of these elements, in the same method. Most of those were relaxed by a learned potential and then loosely by DFT, which in a few left the potential's cell as it was.", "In our tests the cohesive energies of 22 transition metals missed by 0.4 eV per atom on average, and a compound carries its elements' errors in proportion.", "The formation energy is relative to bcc Li, bcc Ta and O₂ molecules.", "In a wide-gap oxide of Ti, V, Nb, Ta, Mo or W, the gap in r²SCAN is typically 0 to 15% below the measured edge of absorption, by our tests."], "values": {"formation_energy_eV_per_atom": -2.893, "energy_above_hull_meV_per_atom": 53, "cohesive_energy_eV_per_atom": 6.5, "band_gap_eV": 5.0, "gap_is_direct": false, "least_direct_gap_eV": 5.03, "density_g_per_cm3": 7.01, "volume_Å3_per_atom": 11.17, "magnetic_order": "none", "formation_energy_with_spin_orbit_eV_per_atom": -2.891, "band_gap_with_spin_orbit_eV": 4.98, "least_direct_gap_with_spin_orbit_eV": 5.01, "dimensions_of_bonding": 3, "is_polar": false, "nearest_neighbours_Å": {"Ta–O": 1.91, "Li–O": 2.14}, "neighbours": {"Li": "6 O (3 at 2.14 and 3 at 2.27 Å) [LiO₆ octahedron, angles 74 to 103°]", "Ta": "6 O (3 at 1.91 and 3 at 2.09 Å) [TaO₆ octahedron, angles 80 to 102°]", "O": "2 Ta at 1.91 and 2.09 Å and 2 Li at 2.14 and 2.27 Å"}, "shortest_distances_of_other_pairs_Å": {"Li–Ta": 3.0, "Ta–Ta": 3.06, "Li–Li": 3.09}, "lowest_mixture_of_other_formulas": [{"formula": "LiTa3O8", "space_group": "C2/c", "share_of_atoms": 0.6, "formation_energy_eV_per_atom": -3.04, "structure_is_from": "the Materials Project"}, {"formula": "Li3TaO4", "space_group": "C2/c", "share_of_atoms": 0.4, "formation_energy_eV_per_atom": -2.71, "structure_is_from": "the Materials Project"}], "energy_above_that_mixture_meV_per_atom": 15}, "measured": ["Measured on LiTaO3 (R3c): band gap 4.8 eV.", "Measured on LiTaO3 (R3c): band gap 4.5 eV (UV absorption edge).", "Measured on LiTaO3 (3m, R3c): density 7.45 g/cm³ (single crystal).", "Measured on LiTaO3 (R3c): density 7450 kg/m³ (single crystal, trigonal 3m).", "Measured on LiTaO3 (trigonal, R3c): density 7.451 g/cm³ (293 K).", "Measured on LiTaO3 (rhombohedral, R3c): formation enthalpy -1416 kJ/mol (powder, 298 K, oxide melt solution calorimetry with thermochemical cycle).", "Measured on LiTaO3 (hexagonal, R3c): formation enthalpy -1419.2 kJ/mol (298 K).", "Measured on LiTaO3 (R3c): smallest direct gap 4.9 eV (298 K).", "Measured on LiTaO3 (R3c): volume 10.57 Å³/atom (293 K, diffraction).", "Measured on LiTaO3 (R3c): volume 10.56 Å³/atom (diffraction)."], "structure": {"cell": {"a": 5.213, "c": 14.243}, "sites": [["Li", "6c", 0, 0, 0.1414], ["Ta", "6c", 0, 0, 0.3522], ["O", "18f", 0.0162, 0.3794, 0.9226]], "relaxed_in": "r²SCAN", "before_relaxation": {"source": "a calculated one from the Open Quantum Materials Database", "space_group": "R-3", "cell": {"a": 5.207, "c": 14.086}, "sites": [["Li", "6c", 0, 0, 0.1428], ["Ta", "6c", 0, 0, 0.3527], ["O", "18f", 0.0179, 0.3773, 0.9211]]}}, "notes_on_the_results": {"notes": ["Through its 6 O, Li shares a face with 1 Ta, edges with 3 Li, and corners with 9 Ta. Through its 6 O, Ta shares a face with 1 Li, edges with 3 Ta, and corners with 9 Li.", "The crystal lies 53 meV per atom above another structure of this formula, a measured one (COD 2101846) in space group R3c. That structure has a formation energy of −2.946 eV per atom and 10.5 Å³ per atom, and is listed with 10 atoms in its primitive cell. On its own mesh of k-points, that structure's gap is 4.4 eV in r²SCAN.", "No moments survive from a start with parallel spins.", "The band gap is indirect, from a point near k = (0.5, −0.49, 0.42) to a point near k = (0.23, 0.3, 0.35). The least direct gap lies at a point near k = (0.49, −0.48, 0.29). Here k is in the reciprocal axes of the conventional cell."]}, "run_times": {"relaxation_and_ground_state": ["The learned potential PET-MAD, first guess at the structure, which DFT may not use (10 atoms): 15 s on 4 vCPUs (AMD EPYC).", "r²SCAN single point, 3 runs (10 atoms): from 3 s (4×4×4 k-mesh) to 8 s (98 k-points, spin-polarised) on 4 vCPUs (AMD EPYC), summing to 16 s.", "r²SCAN relaxation (10 atoms, 98 k-points, 7 steps): 12 s on 4 vCPUs (AMD EPYC).", "r²SCAN single point with band energies, 3 runs (10 atoms, 98 k-points): from 5 s (bands at 45 k-points) to 10 s (bands at 92 k-points) on 4 vCPUs (AMD EPYC), summing to 22 s.", "r²SCAN+SOC single point with band energies (10 atoms, 4×4×4 k-mesh, bands at 12 k-points): 5 s on 4 vCPUs (AMD EPYC).", "Together these used 4.7 vCPU-minutes."]}}